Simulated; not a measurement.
{"formula": "La2Rh3", "space_group": "Fdd2", "property": "Bader charges", "method": {"name": "r²SCAN, with Bader's analysis of the density", "program": "our DFT code", "known_error": "In our tests on over 100 crystals, our DFT code's and VASP's mean charges of an element differed by 0.01 e in the median, and by about 0.3 e at most, in perchlorates, where our DFT code's match a calculation with all the electrons."}, "notes": ["Sites are numbered by element in the order of the structure's list, and are given only where an element's atoms differ by 0.05 e or more.", "A Bader charge is not an oxidation state: in a salt it's usually smaller, and in an alloy it also counts how the atoms share the space.", "Our own script averages the atoms' charges, and gives any maximum of the density on a bond between two like atoms of a non-metal or metalloid to those atoms.", "Electrons between the atoms, as in an electride, count as an atom's unless the density has a maximum there."], "values": {"mean_charges_e": {"La": 1.36, "Rh": -0.91}, "charges_of_unlike_sites_e": {"Rh1": -0.85, "Rh2": -0.94}, "mean_basin_volumes_Å3": {"La": 21.4, "Rh": 21.3}}, "structure": {"cell": {"a": 9.716, "b": 16.321, "c": 5.386}, "sites": [["La", "16b", 0.0819, 0.2025, 0], ["Rh", "8a", 0, 0, 0.2209], ["Rh", "16b", 0.0762, 0.1254, 0.4854]], "relaxed_in": "r²SCAN", "starting_structure": "a calculated one from the Alexandria database"}, "ground_state": {"method": "r²SCAN", "program": "our DFT code", "energy_above_hull_meV_per_atom": 104, "magnetic_order": "none"}, "notes_on_the_results": {"notes": ["The remaining notes are on the crystal's structure and ground state.", "Another structure of this formula, one built by analogy in space group Cmce, lies 25 meV per atom below the crystal."]}, "run_times": {"this_property": ["Our DFT code, r²SCAN single point with Bader charges (10 atoms, 486 k-points): 2.2 min on 4 vCPUs (Intel Xeon)."]}}